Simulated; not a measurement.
{"fragment": "SiCl2I", "formula": "SiCl2I", "face": "PtSi(011)", "about": "Part of a network of reactions for the thermal atomic layer deposition of PtSi on itself. The slab was cut from the crystal at rev-vdW-DF2's lattice (a = 5.657, b = 3.626, c = 5.967 Å), and is 8.2 Å thick, with its lowest 50% of atoms held and Si outermost. In rev-vdW-DF2 it had the lowest surface energy of 37 endings of 9 low-index faces that aren't polar, each in its smallest cell, at chemical potentials midway between those of the film's equilibria with its two neighbouring solids. In rev-vdW-DF2's tests of this slab with Cl, CO and an adatom, a finer k-mesh than the energies' moved an energy of adsorption by up to 0.02 eV (1.4%), and more held layers by 0.11 eV (9.7%), where the percentages are of those energies' mean size.", "method": "Plane-wave PAW DFT. rev-vdW-DF2 made the structures and vibrations, from starts that learned potentials proposed, and r²SCAN+rVV10, optB88-vdW and RPBE are single points on those structures. optB88-vdW is close kin to rev-vdW-DF2, so their agreement shows little, and RPBE has no dispersion, so it binds large fragments too weakly. A star marks what is adsorbed. Each fragment is alone in its cell on a clean face, where a film that grows is crowded and rough. Energies are electronic, with no zero-point energy unless they say so. The slab is Pt48Si48, with its lowest 48 atoms held, in a cell of 1.58 nm² by 25 Å, with a dipole correction. Its k-mesh is 2×2 shifted for structures and 2×2 shifted for energies, which are extrapolated from a Gaussian smearing of 0.2 eV. Each energy had a search for lower electronic states. rev-vdW-DF2's also tested for a magnet, and the other methods have spin only where it found one. Free molecules and solids were relaxed in rev-vdW-DF2 too, in cells and meshes of their own, and each method has one cutoff for them and the slab. Atoms count as bonded within 1.22 times the sum of their covalent radii plus 0.1 Å, and hollows of different stacking aren't told apart. Wavenumbers are with the slab held still, so by the reduced mass the stretch of a bond to one of its atoms is too low, by up to about half where that atom is much the lighter.", "search": "The learned potential PET-MAD relaxed 112 starts, which were made by docking it at random sites. It then tried 64 changes to the lowest. Another learned potential relaxed 144 more starts. DFT relaxed 5 of the proposed structures.", "known_errors": ["Against 9 binding energies of H, O and small molecules on Ru, Rh and Ir, derived from measurements, the mean absolute error was 0.33 eV (29% of the mean size) in rev-vdW-DF2, 0.49 (43%) in r²SCAN+rVV10, 0.33 (29%) in optB88-vdW and 0.29 (25%) in RPBE. In rev-vdW-DF2, all of them were too strong. RPBE's error is mostly that of NH₃ and two alkanes, which it binds too weakly or not at all. In rev-vdW-DF2, 7 differences between them of over 0.2 eV (0.61 on average) were 25% off, and 100% had the right sign. So rev-vdW-DF2 missed our pass mark (0.2 eV and 25%, with differences under 50% off and 85% right in sign). Trends between faces are barely tested. No measured case had a halogen, a precursor or a large ligand, or was on Mo or a compound.", "A random 75 early fragments were searched again, about three times as hard and from another seed. In rev-vdW-DF2 that found a state over 0.1 eV lower (3% of a mean formation energy) in 6 of them, by at most 0.8 eV. The larger ones among them had had about 50 to 65 starts on PET-MAD, where later ones have 112."], "first_starts_that_became_something_else_on_PET-MAD": {"SiCl2* + I*": 13, "SiCl* + Cl* + I*": 5, "SiClI* + Cl*": 2, "SiI* + 2 Cl*": 1, "others": 1}, "formation_energy_eV": {"reaction": "2 HCl(g) + SiH4(g) + HI(g) → SiCl2I* + 3.5 H2(g)", "rev-vdW-DF2": -3.48, "r²SCAN+rVV10": -3.73, "optB88-vdW": -3.61, "RPBE": -2.5, "range": "1.23 eV, 37% of their mean size (0.25 eV without RPBE)", "signs": "agree"}, "in_rev-vdW-DF2": {"bonded": "Si to 1 Si", "bonds_to_the_slab_Å": {"Si2–Si(s)": [2.35]}, "own_bonds_Å": {"Cl1–Si2": 2.06, "Si2–Cl3": 2.06, "Si2–I4": 2.49}, "bader_charge_e": -0.17, "bader_charges_e": {"Cl1": -0.73, "Si2": 1.69, "Cl3": -0.72, "I4": -0.41}, "work_function_eV": {"clean": 5.07, "with_it": 5.08}, "largest_move_of_a_slab_atom_Å": 0.1, "wavenumbers_cm-1": "11 17 25 58 87 101 131 133 234 366 502 539", "poses_and_their_eV_above_it_on_the_structures_mesh": [["Si to 1 Si", 0.0], ["Si to 1 Si", 0.03]], "structure_Å": "Cl1 0.00 0.00 2.62; Si2 1.81 -0.91 2.20; Cl3 3.28 0.13 3.22; I4 1.74 -3.22 3.12; Si(s) 2.27 -1.02 -0.10"}, "run_times": ["a search for a fragment's poses with the learned potential PET-MAD (100 atoms): 547 s on 16 vCPUs (AMD EPYC).", "relaxations with a learned potential, and not DFT (100 atoms): 17 s on one shared H100.", "rev-vdW-DF2 relaxation of a slab, 6 runs (96 to 100 atoms): 43 to 566 s each on 16 vCPUs (AMD EPYC, Intel Xeon).", "rev-vdW-DF2 single point on a slab, with a search for lower electronic states, 3 runs (96 to 100 atoms): 25 to 396 s each on 16 vCPUs (AMD EPYC, Intel Xeon).", "r²SCAN+rVV10 single point on a slab, with a search for lower electronic states, 2 runs (96 to 100 atoms): 137 to 358 s each on 16 vCPUs (AMD EPYC, Intel Xeon).", "optB88-vdW single point on a slab, with a search for lower electronic states, 2 runs (96 to 100 atoms): 41 to 42 s each on 16 vCPUs (AMD EPYC).", "RPBE single point on a slab, with a search for lower electronic states, 2 runs (96 to 100 atoms): 25 to 28 s each on 16 vCPUs (AMD EPYC).", "rev-vdW-DF2 force constants of an adsorbate by finite differences in the DFT code (100 atoms): 447 s on 16 vCPUs (AMD EPYC)."]}